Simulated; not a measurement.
{"formula": "Sr2HgBiAs", "space_group": "P2_1/m", "property": "band gap", "method": {"name": "HSE06, without phonons or spin–orbit coupling, but for the values that name the coupling", "program": "dft", "known_error": "In our tests HSE06 closed several narrow gaps, of up to 0.3 eV, and an optical one of 0.75 eV. A zero can also be false where the real crystal has a lower symmetry."}, "notes": ["The remaining notes are on the crystal's structure and ground state.", "The ground state's two gaps alone don't show whether spin–orbit coupling has inverted the bands."], "caution": "The crystal's structure or ground state is in some doubt; see the notes after the results.", "values": {"band_gap_eV": 0.0, "band_gap_with_spin_orbit_eV": 0.0}, "structure": {"cell": {"a": 7.95, "b": 4.628, "c": 9.384, "beta": 105.76}, "sites": [["Sr", "2e", 0.1889, 0.25, 0.4013], ["Sr", "2e", 0.2268, 0.25, 0.9785], ["Hg", "2e", 0.5114, 0.25, 0.7339], ["Bi", "2e", 0.7146, 0.25, 0.2975], ["As", "2e", 0.8442, 0.25, 0.8202]], "relaxed_in": "r²SCAN+rVV10", "starting_structure": "a calculated one from the Alexandria database"}, "ground_state": {"method": "r²SCAN+rVV10", "program": "dft", "energy_above_hull_meV_per_atom": 39, "band_gap_eV": 0.0, "band_gap_with_spin_orbit_eV": 0.07, "magnetic_order": "none"}, "notes_on_the_results": {"notes": ["The bands touch, cross or nearly do, so any gap is under 0.05 eV.", "The band edges aren't followed once the gap has closed, so how far the bands overlap or have crossed is unknown.", "When HSE06 is made self-consistent with spin–orbit coupling, any gap is still under 0.05 eV.", "The remaining notes are on the crystal's structure and ground state.", "The ground state's bands, in r²SCAN+rVV10, touch or overlap only slightly, and that functional can close a real gap."]}, "run_times": {"this_property": ["HSE06 single point with band energies (10 atoms, 50 k-points, bands at 4 k-points): 66 s on 16 vCPUs (Intel Xeon).", "HSE06+SOC single point with band energies (10 atoms, 50 k-points, bands at 1 k-point): 3.1 min on 32 vCPUs (Intel Xeon).", "Together these used 1.9 vCPU-hours."]}}